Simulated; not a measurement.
{"formula": "BaPbF6", "space_group": "R-3", "property": "point defect", "of": {"defect": "interstitial F"}, "method": {"name": "HSE06 supercell at one k-point, with the atoms held where r²SCAN left them after a search in PBEsol, and corrected for its size", "program": "VASP 6.6.1, with our DFT code for the band gap and the permittivities, and pydefect 0.10.1 for the correction"}, "notes": ["Charges from +1 to −1 were calculated, in a supercell of 64 atoms whose images lie 10.0 Å apart. There, at one mean-value k-point, away from Γ, VASP relaxed nine defect structures with PBEsol, and then, with r²SCAN, the best at each charge that the defect held. A relaxation stops, often at its first step in the second functional, once it is predicted to gain under 4 meV more in the first or 8 meV in the second, and that gain is counted. One that runs out of steps may have up to 50 meV left. The size correction (after Kumagai and Oba) uses a static permittivity of 9.2 to 9.9 by axis.", "Each charge's spin was chosen at a k-point that splits degenerate levels, and in PBEsol unless another came close there, so a higher one may be the true one. Only its likeliest places were calculated, so a lower one may have been missed. Only the nearest neighbours are listed, so longer bonds may be left out.", "The remaining notes are on the crystal's structure and ground state.", "The gap of a halide in r²SCAN is typically 25 to 35% too narrow, by our tests."], "caution": "Some of these results are doubtful; see the notes after them.", "values": {"host_band_gap_eV": 5.36, "stable_charges": [1, 0, -1], "transition_levels": [{"charges": "+1/0", "above_valence_band_eV": 1.47, "below_conduction_band_eV": 3.9}, {"charges": "0/-1", "above_valence_band_eV": 2.35, "below_conduction_band_eV": 3.01}]}, "structure": {"cell": {"a": 7.449, "c": 7.517}, "sites": [["Ba", "3a", 0, 0, 0], ["Pb", "3b", 0, 0, 0.5], ["F", "18f", 0.059, 0.2379, 0.6768]], "relaxed_in": "r²SCAN", "starting_structure": "a calculated one from the Materials Cloud three-dimensional crystals database, as copied in the data set Massive Atomic Diversity"}, "ground_state": {"method": "r²SCAN", "program": "our DFT code", "energy_above_hull_meV_per_atom": 0, "magnetic_order": "none"}, "notes_on_the_results": {"notes": ["VASP then ran HSE06 on three of the defect's structures and on the perfect cell, with the atoms held. Those are the states that were stable in r²SCAN or might become so, and the hybrid hasn't tested any other charge. The valence-band top is the perfect cell's highest level, moved by r²SCAN's step from its k-point to the true top, and the gap of 5.4 eV is HSE06's by our DFT code. These values leave out spin–orbit coupling, which widens the ground state's gap by 0.02 eV.", "As the Fermi level rises through the gap, the defect's charge goes from +1 to 0, then −1. (+1/0) lies 1.47 eV above the valence-band top and 3.90 eV below the conduction-band bottom. (0/−1) lies 2.35 eV above the valence-band top and 3.01 eV below the conduction-band bottom.", "Counting from the valence-band top, the study from r²SCAN's energies, in the same gap, has (+1/0) at 1.66 eV; (0/−1) at 2.55 eV.", "At a charge of −1, it has 1 Pb at 2.11 Å, 3 F at 2.41 to 2.46 Å and 1 Ba at 2.54 Å, and 2 F atoms have moved 0.7 to 0.8 Å away from it. At a charge of 0, with one unpaired electron and 88% of the atoms' spin on two F, it has 2 F at 1.97 to 2.14 Å and 1 Pb at 2.28 Å, and one F atom has moved 1.0 Å away from it. At a charge of +1, it has 2 F at 1.69 to 1.72 Å.", "At a charge of +1, HSE06 leaves a force of 1.0 eV/Å, net of any in the perfect cell, on an atom, so that state might gain up to some tenths of an eV by relaxing.", "In the study in r²SCAN, the last hole at a charge of +1 is bound hardly more deeply, if at all, than one that traps itself in the perfect crystal, which gains 1.52 eV with its self-interaction avoided. So it may belong or pass to the host, and that charge may not be stable. In such a compound of Pb, HSE06's gap may be too wide as well as too narrow, and the levels' depths err with it."], "on_the_method": {"known_error": "This sort of defect wasn't checked systematically, but donors' levels deeper than 0.1 eV were 0.3 eV from measured ones on average, and anion vacancies' 0.5 eV."}}, "run_times": {"this_property": ["Our DFT code, r²SCAN single point (8 atoms, 81 k-points): 6 s on 4 vCPUs (AMD EPYC).", "Our DFT code, HSE06 single point with band energies (8 atoms, 54 k-points, bands at 2 k-points): 19 s on 16 vCPUs (AMD EPYC).", "Our DFT code, r²SCAN single point with band energies (8 atoms, 160 k-points, bands at 4 k-points): 8 s on 4 vCPUs (AMD EPYC).", "Our DFT code, r²SCAN DFPT Γ-point phonons, permittivity and Born charges with their ground state (8 atoms, 81 k-points, further k-points of its own for the field's response): 16 s on 16 vCPUs (AMD EPYC).", "pydefect, finite-size charge corrections, 11 runs: 2 to 3 s each on 4 vCPUs, summing to 24 s.", "Its runs, timed or not, include those on the perfect crystal, and the semilocal search for the defect's structures."]}}